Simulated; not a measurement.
{"formula": "PdGa3Sn", "space_group": "P2_1/m", "property": "Mössbauer parameters", "of": {"nucleus": "119Sn"}, "method": {"name": "r²SCAN", "program": "dft", "known_error": "In our tests its isomer shifts missed 27 measured ones by 0.12 mm/s on average, and its splittings were typically a quarter off, and too large for tin(II)."}, "notes": ["The parameters are for atoms at rest. Velocities are for the γ ray of 23.87 keV. The splitting has the sign of eQVzz, for the excited level's tabulated quadrupole moment Q of −132 mb (Stone, IAEA, INDC(NDS)-0833, 2021).", "The isomer shift is against CaSnO₃ or SnO₂, from the density at the nucleus by a straight line that is fitted to the measured shifts of 27 sites. How well it ranks similar crystals hasn't been tested.", "Spin–orbit coupling is left out, which can move the gradients at and beside Sn. In our tests it moved some heavy elements' by next to nothing, and Bi's in Bi₂Se₃ by over half.", "The remaining notes are on the crystal's structure and ground state.", "r²SCAN puts grey tin, the reference for Sn, about 0.1 eV per atom too far below white tin, the metal (against the real difference in Mehl et al., arXiv:2010.07168). So a metal's formation energy can be about 0.1 eV too high for each Sn atom, as our fit to measured intermetallics also finds, with a wide scatter. That changes its energy above the hull only where elemental Sn is a competing phase."], "values": {"sites": {"Sn": {"isomer_shift_mm_per_s": 2.59, "quadrupole_splitting_mm_per_s": -0.63, "Vzz_1e21_V_per_m2": 7.42, "asymmetry": 0.37, "Vzz_axis": "at 83° to its shortest bond (to Pd)"}}}, "structure": {"cell": {"a": 6.345, "b": 3.944, "c": 8.004, "beta": 111.85}, "sites": [["Pd", "2e", 0.0043, 0.25, 0.2513], ["Ga", "2e", 0.1442, 0.25, 0.9822], ["Ga", "2e", 0.1581, 0.25, 0.6043], ["Ga", "2e", 0.5788, 0.25, 0.1513], ["Sn", "2e", 0.6447, 0.25, 0.6504]], "relaxed_in": "r²SCAN", "starting_structure": "a calculated one from the Alexandria database"}, "ground_state": {"method": "r²SCAN", "program": "dft", "energy_above_hull_meV_per_atom": 99, "magnetic_order": "none"}, "notes_on_the_results": {"notes": ["By Löwdin's projections, Sn's valence shell holds 1.51 s and 2.26 p electrons, of which the p orbital along the axis of Vzz holds 0.68 electrons, and the two across it 0.79 each on average. These counts move charge from anions to cations, so they compare only between sites with like neighbours, and to about 0.03 electron. In our tests an imbalance of under 0.2 electron followed the gradient poorly. In a few test crystals an s electron was worth about +3.6 mm/s of shift, and a p electron −0.4."]}, "run_times": {"this_property": ["r²SCAN single point with electric field gradients, 2 runs (10 atoms): 28 s (1,008 k-points) and 43 s (2,100 k-points) on 16 vCPUs.", "r²SCAN single point (10 atoms, 480 k-points): 21 s on 16 vCPUs (AMD EPYC).", "Together these used 25 vCPU-minutes."]}}